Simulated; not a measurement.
{"formula": "AgSbF6", "space_group": "Ia-3", "property": "large polarons", "method": {"name": "r²SCAN, by Fröhlich's model and Feynman's solution of it, from the band masses, the Born charges and the vibrations at Γ", "program": "dft", "known_error": "In our tests on six simple semiconductors and halides, the electrons' coupling lay within 20% of the value that follows from measurements in five (listed by Devreese, arXiv:cond-mat/0004497) and was half of it in CuCl (whose measured phonon we took from memory), and holes, edges of d or f bands and compounds of Pb, Bi or Po weren't tested."}, "notes": ["Spin–orbit coupling is left out. Where an edge is made of the levels of Sb, other than s levels, it can change that carrier's mass severalfold, and the other values change with the mass.", "Masses are in electron masses, at the polar phonons' energy from each band edge, and α is the Fröhlich coupling. The model leaves out short-range forces, which can trap a carrier whatever its α.", "The remaining notes are on the crystal's structure and ground state.", "r²SCAN puts Cu's and Ag's filled d levels too high, so such a compound's gap is typically 1 to 2 eV too narrow, and can close.", "With spin–orbit coupling a gap in r²SCAN is usually too narrow, so it needn't be nearer the real one than the gap without."], "caution": "Some of these results are doubtful; see the notes after them.", "values": {"electron_frohlich_coupling": null, "electron_polaron_binding_meV": null, "electron_polaron_mass_m_e": null, "hole_frohlich_coupling": null, "hole_polaron_binding_meV": null, "hole_polaron_mass_m_e": null, "mean_longitudinal_polar_phonon_meV": null}, "structure": {"cell": {"a": 9.72}, "sites": [["Ag", "8a", 0, 0, 0], ["Sb", "8b", 0.25, 0.25, 0.25], ["F", "48e", 0.1039, 0.1361, 0.3118]], "relaxed_in": "r²SCAN", "starting_structure": "a measured one from the Crystallography Open Database"}, "ground_state": {"method": "r²SCAN", "program": "dft", "energy_above_hull_meV_per_atom": 0, "magnetic_order": "none"}, "notes_on_the_results": {"notes": ["A vibration at Γ is too near zero to tell whether the crystal would distort. It lies at 17i cm⁻¹, and its kinetic energy is 64% Ag, 18% Sb and 18% F.", "ε∞ is 2.42. What follows is for the undistorted crystal, and leaves out any vibration that stays imaginary with the long wave's own field. By the others, 1/ε∞ − 1/ε₀, as a mean over directions, is 1.19, which is over 1/ε∞, as it can be only in an unstable crystal. The longitudinal polar modes that screen most lie between 1 and 35 meV. One mean stands for them only roughly. Of all this, only ε∞ counts as a value.", "Electrons, at Γ: the conductivity mass is 0.53, and α uses ⟨√m⟩² = 0.53. Summed over the polar modes, α is 84.32, and with a mean phonon of 2 meV the length √(ħ/2mω) is 54.9 Å. The polaron is bound by 1800 meV, and its mass is 540000. The polaron's binding and mass are unsure, since so strongly coupled a carrier may well trap itself and hop, which a large polaron's model doesn't describe. None of these numbers for the electrons counts as a value, since the crystal may distort.", "Holes, at Γ: the conductivity mass is 5.2, and α uses ⟨√m⟩² = 4.9, over 5 bands. Summed over the polar modes, α is 255.88, and with a mean phonon of 2 meV the length √(ħ/2mω) is 18.1 Å. The polaron is bound by 16500 meV, and its mass is 470000000. The bands' mixing, which is left out, would make the polaron heavier. By direction and band, the masses run from about 2.4 to 10 or more, so one mass stands for them only roughly. The polaron's binding and mass are unsure, since so strongly coupled a carrier may well trap itself and hop, which a large polaron's model doesn't describe. None of these numbers for the holes counts as a value, since the crystal may distort.", "The remaining notes are on the crystal's structure and ground state.", "Learned potentials relaxed some other structures of this formula and put them higher, and DFT didn't calculate them, so one may still be lower.", "The ground state's band edges weren't searched for again with spin–orbit coupling, so its gap with that may be too wide."]}, "run_times": {"this_property": ["r²SCAN DFPT Γ-point phonons, permittivity and Born charges with their ground state (32 atoms, 32 k-points, further k-points of its own for the field's response): 2.2 min on 16 vCPUs (AMD EPYC).", "r²SCAN single point with band energies (32 atoms, 3×3×3 k-mesh, bands at 56 k-points): 23 s on 16 vCPUs (AMD EPYC).", "Together these used 42 vCPU-minutes."]}}